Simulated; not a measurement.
{"formula": "C24H30S2Se4", "space_group": "P-1", "property": "refractive index and optical absorption", "method": {"name": "r²SCAN+rVV10 by independent particles, moved to HSE06's gap, without excitons, local fields, phonons or spin–orbit coupling", "program": "dft", "known_error": "In our tests on three crystals of molecules or rare-gas atoms the refractive index was 6 to 9% too high, partly because their relaxed cells are denser than the measured ones."}, "notes": ["Local fields, which are strong in a molecule or a molecular ion, would lower the index most along its bonds, and can halve the birefringence.", "The onsets rest on HSE06's gap, which is too narrow in such crystals, and leave out excitons, which lower a real edge and so take back much of that error, or reverse it. In our two tests, that gap lay 0.3 and 0.4 eV above the measured edge of absorption.", "Coordinates of k are in the reciprocal axes of the conventional cell."], "caution": "The crystal's structure or ground state is in some doubt; see the notes after the results.", "values": {"refractive_index_at_long_wavelengths": 2.07, "electronic_permittivity": 4.27, "refractive_index_at_589_nm": 2.66, "refractive_index_at_589_nm_by_polarisation": {"at 35° from b": 1.69, "at 32° from a": 2.11, "at 27° from c": 3.73}, "birefringence_at_long_wavelengths": 0.797, "birefringence_at_589_nm": 2.042, "abbe_number": null, "onset_of_direct_absorption_at_1_per_μm_eV": 2.15, "onset_above_band_gap_eV": 0.46, "onset_of_direct_absorption_at_10_per_μm_eV": 2.25, "direct_absorption_at_589_nm_per_μm": 0.83, "efficiency_of_an_ideal_solar_cell_0.5_μm_thick_by_direct_absorption_percent": 14.2}, "structure": {"cell": {"a": 8.002, "b": 8.756, "c": 9.428, "alpha": 71.18, "beta": 71.12, "gamma": 86.2}, "sites": [["C", "2i", 0.0073, 0.4082, 0.2062], ["C", "2i", 0.0543, 0.2901, 0.4706], ["C", "2i", 0.0509, 0.4991, 0.05], ["C", "2i", 0.0963, 0.3969, 0.3181], ["C", "2i", 0.138, 0.2054, 0.7238], ["C", "2i", 0.163, 0.3081, 0.5565], ["C", "2i", 0.2256, 0.1274, 0.9694], ["C", "2i", 0.2696, 0.2367, 0.7983], ["C", "2i", 0.2899, 0.4296, 0.4673], ["C", "2i", 0.2971, 0.0431, 0.226], ["C", "2i", 0.3479, 0.1533, 0.0548], ["C", "2i", 0.4156, 0.0714, 0.3138], ["H", "2i", 0.0037, 0.2206, 0.7967], ["H", "2i", 0.0525, 0.801, 0.4798], ["H", "2i", 0.0891, 0.1465, 0.0346], ["H", "2i", 0.1403, 0.078, 0.7293], ["H", "2i", 0.1595, 0.0632, 0.2869], ["H", "2i", 0.2272, 0.0006, 0.973], ["H", "2i", 0.2681, 0.3634, 0.7941], ["H", "2i", 0.3008, 0.9166, 0.2286], ["H", "2i", 0.3457, 0.2797, 0.0521], ["H", "2i", 0.3749, 0.9953, 0.4375], ["H", "2i", 0.3871, 0.4738, 0.5027], ["H", "2i", 0.4044, 0.2169, 0.73], ["H", "2i", 0.4115, 0.1968, 0.3129], ["H", "2i", 0.4849, 0.1336, -0.0084], ["H", "2i", 0.4474, 0.9547, 0.7411], ["Se", "2i", 0.2077, 0.7216, 0.7055], ["Se", "2i", 0.2599, 0.638, 0.9502], ["S", "2i", 0.2764, 0.5217, 0.2815]], "relaxed_in": "r²SCAN+rVV10", "starting_structure": "a measured one from the Crystallography Open Database"}, "ground_state": {"method": "r²SCAN+rVV10", "program": "dft", "energy_above_hull_meV_per_atom": 127, "magnetic_order": "none"}, "notes_on_the_results": {"notes": ["Every transition is moved up by 0.68 eV, which makes the least direct gap 1.83 eV, as in HSE06. The band gap in HSE06 is 1.69 eV, and without phonons nothing is absorbed between the two.", "The transition across r²SCAN+rVV10's least direct gap, at the zone-boundary point k = (0.5, −0.5, 0), is weak: its Kane energy 2|p|²/m is 0.04 eV, as a mean over polarisations. The first transition at that point whose mean Kane energy is 1 eV or more lies 0.48 eV higher.", "Direct absorption that is under 1 per μm, but can still matter in a thick piece, begins at the least direct gap of 1.83 eV.", "Some polarisation reaches 1 per μm at 1.86 eV, and each has done so by 3.83 eV. But they don't all reach it at once until 4.43 eV.", "Up to 9 eV, the mean ε₂, smoothed by 0.1 eV, has 6 peaks, of which the lowest in energy and the most prominent are 7.4 at 2.4 eV, 2.6 at 3.6 eV, 3.2 at 6.2 eV and 3.6 at 7.7 eV.", "Light of 589 nm lies above the direct gap, so the index there is the real part of a complex one, which we haven't tested and which can change fast with the wavelength. The mean index doesn't rise from 656 nm to 486, where it is 2.39 and 0.26, so it has no Abbe number.", "Sunlight (AM1.5G) offers 22.9 mA/cm² above the band gap of 1.69 eV, of which a film 500 nm thick on a mirror, with no reflection at its front, absorbs 11.2 by direct transitions. With only the radiative loss of a perfect absorber with that gap, a film's efficiency would be 14.2%.", "The remaining notes are on the crystal's structure and ground state.", "In our tests on crystals of molecules, so narrow a gap in r²SCAN+rVV10 was typically 25 to 40% narrower than HSE06's, which may itself be too narrow."]}, "run_times": {"this_property": ["HSE06 single point with band energies (60 atoms, 3×3×3 k-mesh, bands at 7 k-points): 18 s on 32 vCPUs (AMD EPYC).", "r²SCAN+rVV10 single point with independent-particle optics (60 atoms, 36 k-points, 245 bands, k·p interpolation between the k-points): 65 s on 16 vCPUs (Intel Xeon).", "r²SCAN+rVV10 single point with independent-particle optics (60 atoms, 36 k-points, 1 k-point for the optics, 72 empty bands): 17 s on 16 vCPUs (AMD EPYC).", "Together these used 31 vCPU-minutes."]}}